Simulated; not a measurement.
{"formula": "UN2", "space_group": "Fm-3m", "property": "Seebeck coefficient against doping and temperature", "of": {"carriers": "holes"}, "method": {"name": "Boltzmann equation at a constant relaxation time, on r²SCAN's bands with spin–orbit coupling", "program": "The DFT code and BoltzTraP2 26.3.1", "known_error": "In our tests on 18 doped crystals with gaps under 1 eV in r²SCAN, it missed 76 measured coefficients by 24 μV/K in the median, and nine in ten by under 100."}, "notes": ["BoltzTraP2 interpolated the bands from 211 k-points that symmetry leaves distinct, and misses further points near the edges by about 1 meV.", "Each mass is that of one parabolic band with as many holes and the same conductivity or Seebeck coefficient. Those are of the holes alone, and count the undoped crystal's own among them.", "While one sign of carrier conducts, the coefficient depends on how the relaxation time changes with energy, and not on its length. The second set of values has scattering in proportion to the density of states, which in doped crystals missed measurements by more, nearly always falling short, and sometimes had the wrong sign.", "Doping only moves the Fermi level in the static crystal's bands, which is crude at 10²¹ per cm³. Phonon drag and polarons are left out, and whether the crystal can be so doped or so heated isn't calculated.", "The remaining notes are on the crystal's structure and ground state.", "In our tests against measurement, r²SCAN bound U₂N₃ too strongly, by 0.12 to 0.15 eV per atom, though it had UN's formation energy right."], "caution": "Some of these results are doubtful; see the notes after them.", "values": {"net_doping_per_cm3": [1e+18, 1e+19, 1e+20, 1e+21], "seebeck_coefficient_microvolt_per_K": {"300 K": [717, 519, 323, 144], "600 K": [490, 604, 413, 222], "900 K": [155, 267, 438, 266]}, "seebeck_coefficient_with_scattering_by_density_of_states_microvolt_per_K": {"300 K": [662, 464, 270, 100], "600 K": [414, 547, 357, 170], "900 K": [124, 227, 389, 220]}, "conductivity_over_relaxation_time_1e18_per_ohm_m_s": {"300 K": [0.026, 0.26, 2.6, 26], "600 K": [0.04, 0.24, 2.4, 23], "900 K": [0.62, 0.68, 2.3, 21]}, "undoped_seebeck_coefficient_microvolt_per_K": {"600 K": 106, "900 K": 141}, "undoped_seebeck_coefficient_with_scattering_by_density_of_states_microvolt_per_K": {"600 K": 37, "900 K": 111}, "undoped_conductivity_over_relaxation_time_1e18_per_ohm_m_s": {"600 K": 0.031, "900 K": 0.61}, "undoped_carriers_of_each_sign_per_cm3": {"600 K": 7.1e+17, "900 K": 1.7e+19}, "fermi_level_below_the_valence_band_top_eV": {"300 K": [-0.15, -0.09, -0.03, 0.05], "600 K": [-0.34, -0.24, -0.12, 0.01], "900 K": [-0.37, -0.35, -0.23, -0.04]}, "conductivity_mass_in_electron_masses": {"300 K": [1.1, 1.1, 1.1, 1.1], "600 K": [1.2, 1.2, 1.2, 1.2], "900 K": [1.3, 1.3, 1.3, 1.3]}, "seebeck_mass_in_electron_masses": {"300 K": [5.7, 5.7, 5.7, 5.8], "600 K": [5.8, 5.8, 5.8, 5.8], "900 K": [5.6, 5.6, 5.6, 5.5]}, "highest_power_factor_over_relaxation_time_1e10_W_per_m_K2_s": {"300 K": 53, "600 K": 120, "900 K": 150}, "doping_at_that_power_factor_per_cm3": {"300 K": 1e+21, "600 K": 1e+21, "900 K": 1e+21}, "seebeck_coefficient_at_that_power_factor_microvolt_per_K": {"300 K": 144, "600 K": 222, "900 K": 266}, "gap_of_these_bands_eV": 0.75}, "structure": {"cell": {"a": 5.264}, "sites": [["U", "4a", 0, 0, 0], ["N", "8c", 0.25, 0.25, 0.25]], "relaxed_in": "r²SCAN", "starting_structure": "a measured one from the Crystallography Open Database"}, "ground_state": {"method": "r²SCAN", "program": "dft", "energy_above_hull_meV_per_atom": 0, "magnetic_order": "none"}, "notes_on_the_results": {"notes": ["The undoped crystal's own electrons and holes change the coefficient by 10 μV/K or more up to 10¹⁸ per cm³ at 600 K and up to 10²⁰ at 900 K, and the second set's often at heavier doping and lower temperature too. Those values hang on the gap, and on giving electrons and holes the same relaxation time. r²SCAN usually makes a gap too narrow. HSE06 gives these bands a gap of 1.35 eV.", "The bands have a gap of 0.75 eV, against a gap of 0.85 eV without spin–orbit coupling. r²SCAN puts empty f bands too low and filled ones too high, so these results would be unreliable if the narrow f bands of U lay near a band edge, which this calculation doesn't tell.", "Within 0.3 eV of their top, the valence bands have maxima at a point near k = (0.63, 0.63, 0.01) (12 valleys). Here k is in the reciprocal axes of the conventional cell. Valleys with a barrier of under 15 meV between them count as one.", "The undoped values hang on the gap, and the coefficient above all on the assumption that electrons and holes have the same relaxation time. At 300 K the gap is too wide for the sums to give them.", "The highest power factor is sought among the dopings of 10¹⁷ to 10²¹ per cm³ that give the coefficient the carriers' own sign, and leave the Fermi level within 0.5 eV of the gap. At 300, 600 and 900 K it is still rising at one of those limits.", "The remaining notes are on the crystal's structure and ground state.", "At its size, the gap in r²SCAN is typically 20 to 40% too narrow, by our tests, and can be under half the real one."]}, "run_times": {"this_property": ["r²SCAN+SOC single point with band energies, 3 runs (3 atoms, 8×8×8 k-mesh): from 8 s (bands at 45 k-points) to 14 s (bands at 133 k-points) on 4 vCPUs (AMD EPYC), summing to 32 s.", "BoltzTraP2, band interpolation and Boltzmann transport (3 atoms, 5 bands, 211 irreducible k-points): 12 s on 4 vCPUs (AMD EPYC).", "BoltzTraP2, band interpolation and search for valleys (3 atoms, 5 bands, 211 irreducible k-points): 4 s on 4 vCPUs (AMD EPYC).", "Together these used 3.2 vCPU-minutes."]}}